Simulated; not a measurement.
{"what": "The passage of one V atom through monolayer h-BN with a single N vacancy.", "series": ["Metals through monolayer h-BN with a single N vacancy (the metal changes)", "V through openings in monolayer h-BN (the opening changes)"], "method": "Plane-wave PAW DFT in our DFT code, with a smooth cutoff about 510 eV, Gaussian smearing of 0.01 eV, a dipole correction and a search for lower electronic states at each minimum and top. Structures, and every value that names no other method, are from r²SCAN+rVV10 on Γ alone, at its own lattice constant. The values of HSE06+rVV10, rev-vdW-DF2, RPBE are single points at those structures, and not their own minima or saddles. HSE06's rVV10 has our DFT code's own fitted damping. RPBE has no dispersion. VASP 6.6.1 repeated r²SCAN+rVV10's single points with its own PAW datasets, at 600 eV. The periodic cell is neutral, with one guest, and the sheet free-standing, with no substrate, metal film or field. Energies are static, with no zero-point or thermal terms, and with collinear spin and no spin–orbit coupling.", "search": "The learned potential PET-MAD-S 1.6 proposed the structures: it dropped the atom on up to ten spots of each face (or of one, where they're alike) and put it at 16 random places in the sheet, all within 2.3 Å of the defect's middle, and relaxed 14 ways through, of which 2 had their minima relaxed in DFT. The minima and tops given here were then relaxed in r²SCAN+rVV10, with every atom free and the cell fixed, the tops by a climbing elastic band. The atom was also dropped into the widest channel in r²SCAN+rVV10 itself. The path is the lowest over all those hops, which may be joined through copies by symmetry. Hops that looked far lower than the highest weren't climbed. No path was tried on which the atom stays behind in place of one of the sheet's, so a lower route may exist.", "lab_check": "The barriers are unchecked, as we found no measured one for a metal's passage through a known opening. Against related measurements, mostly on supported sheets or bulk crystals, r²SCAN+rVV10 missed two of our marks. Taking a top under the free atom's energy plus 0.3 eV as passable, it gave 4 of 5 reported outcomes (3 of them inferred with DFT's help), but not the only one that was blocked, Au at bilayer silica. For K on graphene it gave a binding 46% (0.46 eV) stronger, and a height just over 7% lower, than those on graphite, against marks of 25% and 7%. It met our marks on 6 bond lengths in graphene's holes (1.2% off on average; 4 are EXAFS fits of N-doped carbon powders) and on adatoms' sites and magnetism (5 of 6 right, but not Co's site).", "known_errors": "The search can miss a lower path or minimum. A second one, with other random starts and twice the effort, moved 5 of 58 random cases' barriers by over 0.1 eV: one down by 0.4 eV (53%), and four up by 8 to 14%. Another learned potential led DFT to a barrier over 0.1 eV lower in 2 of 27 (by 4 to 5%), and to such a deeper minimum in 1 of 28 (by 7% of its binding). Cells about twice as large moved 10 barriers by 0.05 eV on average (1.5% of their mean, but 45% of the smallest), and their binding energies by up to 7%, though the cases that depend most on the k-mesh weren't among them. In 4 cases VASP, on the same structures, differed by up to 0.02 eV in the barrier (at most 8%) and up to 0.13 eV in the binding energy (29% of that one).", "definitions": "A minimum counts if the guest has pulled none of the sheet's atoms from its place and lies within 3.1 Å of the defect's axis, or else only where no other was found. A landing is the lowest such one that an atom dropped from that side relaxed into, which can lie within the sheet, or at which the proposed paths stopped at over 0.5 Å from the middle on that side, if the way from there has the same top. A barrier is the path's top over that landing, so it leaves out the energy to get away again afterwards. The binding energy is the free atom's and the empty sheet's, less that of the deepest minimum that counts, which needn't lie on the path. A height is over the sheet's middle plane, as that lies about the atom. The solid metal is bcc V.", "doubts": ["Some of these results are doubtful; see the notes after them."], "empty_sheet": {"cell": "B36N35", "unstrained_lattice_constant_A": 2.499, "faces_are_alike": false, "widest_straight_channel_radius_to_the_nuclei_A": 1.39, "buckling_A": 0.49, "cell_moment_muB": {"r²SCAN+rVV10": 1.0, "HSE06+rVV10": 1.0, "rev-vdW-DF2": 1.0, "RPBE": 1.0, "r²SCAN+rVV10 in VASP": 1.0}, "highest_filled_and_lowest_empty_level_from_the_upper_vacuum_eV": {"r²SCAN+rVV10": [-3.67, -2.22], "HSE06+rVV10": [-3.92, -2.13]}, "about": "This is the lowest form that was found from starts near the plain cut. One whose atoms have hopped to other sites could be lower.", "largest_move_as_the_opening_relaxed_A": 0.35}, "free_atom_moment_muB": {"r²SCAN+rVV10": 5.0, "HSE06+rVV10": 5.0, "rev-vdW-DF2": 5.0, "RPBE": 5.0, "r²SCAN+rVV10 in VASP": 5.0}, "outcome": "A trap lies on the path, out of which the atom has to climb about 2.0 eV in r²SCAN+rVV10, more than the barrier from above. On the way from below the atom meets a trap, out of which it has to climb about 2.4 eV in r²SCAN+rVV10, more than the barrier from that side. In r²SCAN+rVV10 the cell's moment is 4 μB at the upper landing and 2 at the top, so the barrier assumes that the spin changes freely on the way. In r²SCAN+rVV10 the opening holds the atom 1.9 eV more tightly than the perfect sheet does, so getting away costs more than passing.", "energies": {"barrier_from_above_eV": {"r²SCAN+rVV10": 1.73, "HSE06+rVV10": 1.97, "rev-vdW-DF2": 1.5, "RPBE": 1.68, "r²SCAN+rVV10 in VASP": 1.73}, "barrier_from_below_eV": {"r²SCAN+rVV10": 1.73, "HSE06+rVV10": 1.97, "rev-vdW-DF2": 1.5, "RPBE": 1.68, "r²SCAN+rVV10 in VASP": 1.73}, "binding_energy_eV": {"r²SCAN+rVV10": 2.61, "HSE06+rVV10": 2.4, "rev-vdW-DF2": 2.84, "RPBE": 2.3, "r²SCAN+rVV10 in VASP": 2.6}, "top_over_the_free_atom_eV": {"r²SCAN+rVV10": -0.88, "HSE06+rVV10": -0.43, "rev-vdW-DF2": -1.34, "RPBE": -0.62, "r²SCAN+rVV10 in VASP": -0.87}, "deepest_minimum_over_the_solid_metal_eV": {"r²SCAN+rVV10": 2.3}, "top_over_the_solid_metal_eV": {"r²SCAN+rVV10": 4.04}, "deepest_minimum_over_an_adatom_on_the_perfect_sheet_eV": {"r²SCAN+rVV10": -1.94, "HSE06+rVV10": -1.85, "rev-vdW-DF2": -2.07, "RPBE": -2.02, "r²SCAN+rVV10 in VASP": -1.94}, "top_over_an_adatom_on_the_perfect_sheet_eV": {"r²SCAN+rVV10": -0.21, "HSE06+rVV10": 0.12, "rev-vdW-DF2": -0.57, "RPBE": -0.34, "r²SCAN+rVV10 in VASP": -0.21}}, "agreement": {"barrier_from_above": "The 4 functionals span 0.47 eV (27% of r²SCAN+rVV10's value), and agree on the sign.", "binding_energy": "The 4 functionals span 0.54 eV (21% of r²SCAN+rVV10's value), and agree on the sign.", "top_over_the_free_atom": "The 4 functionals span 0.91 eV (103% of r²SCAN+rVV10's value), and agree on the sign."}, "landing_from_above": {"height_A": 1.78, "nearest_neighbours_A": {"B": [2.1, 2.2, 2.2]}, "guest_hirshfeld_moment_muB": 3.17, "guest_bader_charge_e": 0.6, "largest_move_of_a_sheet_atom_A": 0.74, "cell_moment_muB": {"r²SCAN+rVV10": 4.0, "HSE06+rVV10": 4.0, "rev-vdW-DF2": 4.0, "RPBE": 4.0, "r²SCAN+rVV10 in VASP": 4.0}, "highest_filled_and_lowest_empty_level_from_the_upper_vacuum_eV": {"r²SCAN+rVV10": [-3.69, -2.23], "HSE06+rVV10": [-4.18, -2.1]}}, "landing_from_below": {"height_A": -1.78, "nearest_neighbours_A": {"B": [2.1, 2.2, 2.2]}, "guest_hirshfeld_moment_muB": 3.17, "guest_bader_charge_e": 0.6, "largest_move_of_a_sheet_atom_A": 0.53, "cell_moment_muB": {"r²SCAN+rVV10": 4.0, "HSE06+rVV10": 4.0, "rev-vdW-DF2": 4.0, "RPBE": 4.0, "r²SCAN+rVV10 in VASP": 4.0}, "highest_filled_and_lowest_empty_level_from_the_upper_vacuum_eV": {"r²SCAN+rVV10": [-4.05, -2.59], "HSE06+rVV10": [-4.56, -2.48]}}, "top_of_the_path": {"height_A": -0.54, "nearest_neighbours_A": {"B": [1.87, 2.01, 2.31, 2.37], "N": [1.87, 2.14, 2.36]}, "guest_hirshfeld_moment_muB": 1.25, "guest_bader_charge_e": 1.16, "sheet_bonds_opened": ["B–N from 1.46 to 3.15 Å"], "largest_move_of_a_sheet_atom_A": 1.2, "cell_moment_muB": {"r²SCAN+rVV10": 2.0, "HSE06+rVV10": 0.0, "rev-vdW-DF2": 0.0, "RPBE": 0.0, "r²SCAN+rVV10 in VASP": 0.0}, "highest_filled_and_lowest_empty_level_from_the_upper_vacuum_eV": {"r²SCAN+rVV10": [-4.26, -3.22], "HSE06+rVV10": [-4.92, -2.85]}, "energy_of_bending_the_sheet_alone_eV": 5.81}, "lower_minimum_with_an_atom_of_the_sheet_out_of_its_place": {"under_the_deepest_that_counts_eV": 0.65, "height_A": -0.73, "from_the_axis_A": 1.06, "nearest_neighbours_A": {"N": [1.82, 1.82], "B": [1.84, 2.44, 2.44]}, "sheet_bonds_opened": ["B–N from 1.48 to 2.80 Å", "B–N from 1.46 to 2.80 Å"], "sheet_bonds_made": ["B–B from 2.19 to 1.62 Å", "B–B from 2.44 to 1.62 Å"]}, "path": {"about": "From above to below, in r²SCAN+rVV10. Energies count from the landing from above, and the images' include the smearing's entropy.", "steps": [{"minimum_eV": 0.0, "height_A": 1.78, "nearest_neighbours_A": {"B": [2.1, 2.2, 2.2]}}, {"hop": "climbed", "top_eV": 1.65, "images_height_A": [1.78, 1.66, 1.39, 1.13, 0.85, 0.47], "images_eV": [0.0, 0.05, 0.64, 1.31, 1.65, 1.29], "images_cell_moment_muB": [4.0, 2.0, 0.0, 2.0, 2.0, 2.0]}, {"minimum_eV": 1.29, "height_A": 0.47, "nearest_neighbours_A": {"N": [1.89, 2.22, 2.33], "B": [1.92, 2.02, 2.3, 2.37]}}, {"hop": "climbed", "top_eV": 1.73, "images_height_A": [0.47, -0.54, -1.14, -0.8, -0.73], "images_eV": [1.29, 1.73, 1.11, -0.57, -0.65], "images_cell_moment_muB": [2.0, 2.0, 0.0, 0.0, 0.0]}, {"minimum_eV": -0.65, "height_A": -0.73, "nearest_neighbours_A": {"N": [1.82, 1.82], "B": [1.84, 2.44, 2.44]}}, {"hop": "climbed", "top_eV": 1.37, "images_height_A": [-0.73, -0.79, -0.99, -1.47, -1.58, -1.66, -1.77, -1.78], "images_eV": [-0.65, -0.6, -0.17, 1.37, 1.22, 1.21, 0.16, 0.0], "images_cell_moment_muB": [0.0, 0.0, 0.0, 2.0, 2.0, 2.0, 4.0, 4.0]}, {"minimum_eV": 0.0, "height_A": -1.78, "nearest_neighbours_A": {"B": [2.1, 2.2, 2.2]}}, {"hop": "not climbed, as it looked far lower than the highest"}, {"minimum_eV": 0.0, "height_A": -1.78, "nearest_neighbours_A": {"B": [2.1, 2.2, 2.2]}}], "crosses_this_far_from_the_axis_A": 1.0}, "structures": {"about": "Cartesian positions in Å, from r²SCAN+rVV10, of the guest and of 24 of the sheet's atoms about its way.", "cell": [[14.996, 0.0, 0.0], [-7.498, 12.987, 0.0], [0.0, 0.0, 14.0]], "empty": ["B -1.09 0.70 0.12", "B -2.47 2.87 -0.01", "N -1.21 2.15 -0.03", "B 1.24 -3.60 -0.13", "B 0.00 -1.43 -0.35", "N 1.23 -2.14 -0.17", "B 1.09 0.70 0.12", "N 2.39 0.00 0.14", "B 0.00 2.91 -0.05", "N 1.21 2.15 -0.03", "N 0.00 4.34 -0.08", "B 2.47 -1.44 0.01", "N 3.73 -2.16 0.04", "B 3.68 0.71 0.12", "N 4.96 0.00 0.12", "B 2.47 2.87 -0.01", "N 3.72 2.15 0.07", "N 2.49 4.32 -0.05", "B -3.68 0.71 0.12", "N -2.39 0.00 0.14", "N -3.72 2.15 0.07", "B -1.24 -3.60 -0.13", "B -2.47 -1.44 0.00", "N -1.23 -2.14 -0.17"], "landing_from_above": ["V -0.06 -0.04 2.06", "B -1.29 0.65 0.38", "B -2.48 2.85 0.08", "N -1.22 2.11 0.22", "B 1.23 -3.57 0.08", "B -0.08 -1.45 0.38", "N 1.22 -2.11 0.22", "B 1.39 0.80 0.79", "N 2.54 0.03 0.34", "B 0.03 2.86 0.22", "N 1.29 2.19 0.34", "N 0.01 4.31 0.06", "B 2.50 -1.41 0.22", "N 3.73 -2.15 0.06", "B 3.77 0.73 0.10", "N 5.01 0.01 -0.04", "B 2.52 2.90 0.10", "N 3.77 2.18 0.06", "N 2.51 4.33 -0.04", "B -3.76 0.71 -0.02", "N -2.52 -0.03 0.07", "N -3.74 2.15 0.01", "B -1.26 -3.61 -0.03", "B -2.54 -1.46 0.00", "N -1.28 -2.17 0.07"], "landing_from_below": ["V 0.00 0.07 -2.07", "B -1.21 0.79 -0.38", "B -2.50 2.90 0.02", "N -1.24 2.20 -0.08", "B 1.25 -3.63 -0.10", "B 0.00 -1.60 -0.79", "N 1.25 -2.22 -0.33", "B 1.21 0.79 -0.38", "N 2.44 0.00 -0.22", "B 0.00 2.93 -0.01", "N 1.24 2.20 -0.08", "N 0.00 4.35 0.12", "B 2.47 -1.46 -0.22", "N 3.73 -2.16 -0.06", "B 3.71 0.72 -0.09", "N 4.97 0.00 -0.04", "B 2.50 2.90 0.02", "N 3.73 2.16 -0.01", "N 2.50 4.34 0.12", "B -3.71 0.72 -0.09", "N -2.44 0.00 -0.22", "N -3.73 2.16 -0.01", "B -1.25 -3.63 -0.10", "B -2.47 -1.46 -0.22", "N -1.25 -2.22 -0.33"], "top_of_the_path": ["V 0.64 0.71 -0.55", "B -1.37 0.68 -0.51", "B -2.48 2.89 -0.35", "N -1.22 2.16 -0.59", "B 1.27 -3.66 0.08", "B 0.10 -1.40 0.25", "N 1.28 -2.23 0.09", "B 1.14 0.03 1.12", "N 2.44 -0.09 0.30", "B 0.05 3.00 -0.67", "N 1.32 2.40 -0.95", "N 0.00 4.39 -0.36", "B 2.53 -1.53 0.11", "N 3.78 -2.20 0.05", "B 3.68 0.73 0.13", "N 4.95 0.00 0.13", "B 2.50 2.96 -0.39", "N 3.69 2.16 -0.06", "N 2.51 4.39 -0.16", "B -3.78 0.73 -0.12", "N -2.54 0.00 -0.17", "N -3.74 2.17 -0.22", "B -1.22 -3.56 0.23", "B -2.47 -1.42 0.11", "N -1.20 -2.10 0.27"]}, "notes_on_the_results": {"doubts": ["The top is a crossing of two electronic states, and not a smooth saddle. Other functionals would put that crossing elsewhere, so their single points there are probably too low."]}, "run_times": ["relaxation with r²SCAN+rVV10 in our DFT code (2 atoms): 4 s on 8 vCPUs (AMD EPYC).", "starting structures, relaxed by the learned potential PET-MAD-S 1.6 (71 atoms): 65 s on 4 vCPUs (AMD EPYC).", "r²SCAN+rVV10 relaxations in our DFT code, with searches for lower electronic states, 24 runs (71 to 72 atoms): 63 to 589 s each on 16 vCPUs (AMD EPYC, Intel Xeon).", "a search for resting places and paths, by the learned potential PET-MAD-S 1.6 (72 atoms): 847 s on 8 vCPUs (AMD EPYC).", "r²SCAN+rVV10 climbing elastic band in our DFT code, with a search for lower electronic states at its top, 4 runs (72 atoms): 1,039 to 2,000 s each on 16 vCPUs (AMD EPYC).", "single points in our DFT code, with searches for lower electronic states, by r²SCAN+rVV10, rev-vdW-DF2, RPBE, 5 runs (1 to 72 atoms): 79 to 318 s each on 16 vCPUs (AMD EPYC, Intel Xeon).", "HSE06+rVV10 single point in our DFT code, started from r²SCAN+rVV10's, with searches for lower electronic states, 5 runs (1 to 72 atoms): 20 to 37 s each on one H200.", "single points in our DFT code, with searches for lower electronic states, by r²SCAN+rVV10 (71 atoms): 70 s on 16 vCPUs (AMD EPYC).", "r²SCAN+rVV10 relaxation of the solid metal in our DFT code (1 atoms): 11 s on 8 vCPUs (AMD EPYC)."]}